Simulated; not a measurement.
{"formula": "CaLa2Te4", "space_group": "P2/m", "property": "lattice thermal conductivity", "of": {"temperature_K": 600}, "method": {"name": "the phonons' Boltzmann equation with three-phonon, four-phonon and isotope scattering, and wave-like tunnelling between branches, on forces from r²SCAN+rVV10", "program": "The DFT code, phono3py 4.13 and FourPhonon 1.3, with our own scripts for the force constants", "known_error": "In our test of r²SCAN near 300 K on 44 crystals that are bonded in three dimensions, it lay typically 13% above single crystals' measured values and 50% above polycrystals', and one in ten was off by a factor of 2."}, "notes": ["The crystal is taken as perfectly ordered, and any mixing of its elements on one kind of site, as in a solid solution, would usually lower the conductivity, and greatly if their masses differ widely.", "The conductivity is a mean over directions, for the perfect lattice as it is at 0 K, whether or not that survives to this temperature.", "The force constants were fitted to the forces in 206 randomly displaced supercells, with Born charges found by perturbation theory with r²SCAN.", "The strongest bonds set the cubic forces' share, which says little of a loosely held atom.", "The carriers' medians are weighted by the heat that each mode carries, and that of the free path needn't be the product of the other two. These medians follow whichever modes still carry the heat, so more scattering can raise them.", "Branches are counted from the lowest at each wavevector.", "The phonons' mesh has 1,683 wavevectors, and a listed mode's share of the heat is that of all its equivalent wavevectors together. The modes nearest Γ also stand for the longer waves that the mesh misses, so their shares, and those of the lowest frequencies, depend on the mesh.", "Tunnelling between branches is in the conductivity, and is left out of the shares of the heat and of the medians.", "An element's sites are numbered in the order in which the structure lists them.", "Wavevectors q are in the reciprocal axes of the conventional cell.", "The values leave out spin–orbit coupling.", "The remaining notes are on the crystal's structure and ground state.", "Without spin–orbit coupling, a narrow gap in r²SCAN+rVV10 of a compound of Sb, Te, Hg or Tl can be too wide as well as too narrow.", "With spin–orbit coupling a gap in r²SCAN+rVV10 is usually too narrow, so it needn't be nearer the real one than the gap without."], "values": {"conductivity_W_per_m_K": 1.2, "conductivity_by_axis_W_per_m_K": {"a": 0.94, "b": 1.4, "c": 1.2}, "principal_conductivities_W_per_m_K": [0.75, 1.2, 1.4], "isotopically_pure_conductivity_W_per_m_K": 1.2, "conductivity_in_100_nm_grains_W_per_m_K": 0.92, "conductivity_by_axis_within_one_100_nm_grain_W_per_m_K": {"a": 0.74, "b": 1.2, "c": 0.93}, "frequency_below_which_heat_is_carried_in_100_nm_grains_cm-1": {"50%": 42, "90%": 101}, "percent_of_heat_by_the_lowest_three_branches_in_100_nm_grains": 62, "lattice_thermal_diffusivity_mm2_per_s": 1.1, "isochoric_heat_capacity_MJ_per_m3_K": 1.09, "heat_carriers": {"median_free_path_nm": 13, "median_speed_km_per_s": 1.4, "median_lifetime_ps": 8.9, "percent_of_heat_capacity_that_carries_half_the_heat": 2.3}, "frequency_below_which_heat_is_carried_cm-1": {"50%": 35, "90%": 94}, "percent_of_heat_by_frequency_cm-1": {"0 to 20": 26, "20 to 40": 32, "40 to 60": 21, "60 to 80": 9, "80 to 100": 5, "100 to 120": 3, "over 120": 5}, "percent_of_heat_by_branch": {"1": 25, "2": 22, "3": 23, "4": 7, "5": 7, "6": 3, "7 to 21": 13}, "modes_that_carry_the_most_heat": [{"branch": 1, "at": "q = (0, 1/17, 0)", "equivalent_wavevectors": 2, "frequency_cm-1": 7, "speed_km_per_s": 1.7, "lifetime_ps": 250, "percent_of_heat": 2.3}, {"branch": 3, "at": "q = (0, 0, 1/9)", "equivalent_wavevectors": 2, "frequency_cm-1": 16, "speed_km_per_s": 3.3, "lifetime_ps": 54, "percent_of_heat": 2.1}, {"branch": 3, "at": "q = (1/11, 0, 0)", "equivalent_wavevectors": 2, "frequency_cm-1": 12, "speed_km_per_s": 3.0, "lifetime_ps": 75, "percent_of_heat": 2.0}, {"branch": 2, "at": "q = (1/11, 0, −1/9)", "equivalent_wavevectors": 2, "frequency_cm-1": 9, "speed_km_per_s": 1.8, "lifetime_ps": 180, "percent_of_heat": 1.9}, {"branch": 1, "at": "q = (1/11, 1/17, 0)", "equivalent_wavevectors": 4, "frequency_cm-1": 10, "speed_km_per_s": 1.7, "lifetime_ps": 100, "percent_of_heat": 1.7}, {"branch": 1, "at": "q = (0, 1/17, 1/9)", "equivalent_wavevectors": 4, "frequency_cm-1": 11, "speed_km_per_s": 1.6, "lifetime_ps": 94, "percent_of_heat": 1.4}, {"branch": 3, "at": "q = (0, 1/17, 0)", "equivalent_wavevectors": 2, "frequency_cm-1": 15, "speed_km_per_s": 3.5, "lifetime_ps": 33, "percent_of_heat": 1.3}, {"branch": 1, "at": "q = (1/11, 0, −1/9)", "equivalent_wavevectors": 2, "frequency_cm-1": 9, "speed_km_per_s": 1.6, "lifetime_ps": 120, "percent_of_heat": 1.1}], "heat_capacity_weighted_anharmonic_linewidth_percent_of_frequency": 3.3, "cubic_forces_at_classical_thermal_displacements_percent_of_harmonic": 28, "four_phonon_percent_of_heat_carrying_phonons_scattering": 13, "tunnelling_percent_of_conductivity": 9}, "structure": {"cell": {"a": 7.694, "b": 4.597, "c": 7.882, "beta": 108.81}, "sites": [["Ca", "1a", 0, 0, 0], ["La", "1e", 0.5, 0.5, 0], ["La", "1g", 0.5, 0, 0.5], ["Te", "2m", 0.2511, 0, 0.753], ["Te", "2n", 0.2413, 0.5, 0.2538]], "relaxed_in": "r²SCAN+rVV10", "starting_structure": "a guess, made by putting other elements into another crystal's structure, and relaxing or resizing it with learned potentials"}, "ground_state": {"method": "r²SCAN+rVV10", "program": "dft", "energy_above_hull_meV_per_atom": 90, "magnetic_order": "none"}, "notes_on_the_results": {"notes": ["The direction of the lowest principal value lies 19° from the normal to b and c.", "The conductivity would be 17% higher without four-phonon scattering, and 1% lower in the relaxation-time approximation.", "Our own correction for the longest sound waves, which phono3py's mesh samples poorly, gives 8% of the conductivity.", "The grains' walls are taken to scatter every phonon. The conductivity in grains includes 0.11 W/(m K) of tunnelling, which was calculated again with the walls' scattering added to the modes' widths. The values by axis within one grain include tunnelling.", "Tunnelling isn't calculated again for the mean values without four-phonon scattering and with one isotope of each element, but is held at 0.11 W/(m K).", "By the fitted force constants, the lowest optical mode at Γ is 44 cm⁻¹, with 56% of its kinetic energy on Te (30% on Te1 and 26% on Te2) and 40% on La (20% on La2 and 20% on La1); and the lowest mode of the waves that double the cell, at q = (1/2, 0, 1/2), is 22 cm⁻¹, with 56% of its kinetic energy on Te (42% on Te2 and 14% on Te1) and 34% on La (34% on La2). Under 40 cm⁻¹ the fit can be off by tens of cm⁻¹, and can hide a weak instability. A mode can be low because its atoms are heavy, so these shares needn't show which atom is held most loosely.", "A separate calculation of its harmonic spectrum, by frozen waves, found no imaginary mode at its own wavevectors.", "The remaining notes are on the crystal's structure and ground state.", "Another structure of this formula, one from the Materials Project in space group I-42d, lies 71 meV per atom below the crystal."]}, "run_times": {"this_property": ["Drawing of randomly displaced supercells: 1 s on 4 vCPUs (AMD EPYC).", "r²SCAN+rVV10 single point, 148 runs: from 7 s (35 atoms, 4 k-points) to 89 s (35 atoms, 2×2×2 k-mesh) on 16 vCPUs (Intel Xeon), summing to 50 min.", "r²SCAN+rVV10 single point, 62 runs: from 27 s (28 atoms, 4 k-points) to 44 s (21 atoms, 8 k-points) on 4 vCPUs (Intel Xeon), summing to 36 min.", "r²SCAN DFPT permittivity and Born charges with their ground state (7 atoms, 96 k-points, further k-points of its own for the field's response): 73 s on 16 vCPUs (Intel Xeon).", "phono3py and FourPhonon, phonon Boltzmann transport with three-phonon scattering and randomly sampled four-phonon processes, after a fit of force constants to given forces (7 atoms, 1,683 three-phonon q-points): 5.4 min on 16 vCPUs (Intel Xeon).", "Together these used 18 vCPU-hours."]}}